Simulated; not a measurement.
{"material": "amorphous Ca₂Y₂O₅ on GaN", "family": "amorphous insulators on GaN and silicon carbide", "design": {"channel": "GaN", "host": "Y", "guest": "Ca", "share": 0.5, "nitrogen": 0}, "what": "one cell of amorphous Ca₂Y₂O₅", "formula": "Ca24Y24O60", "method": "Quenched from the melt with the learned potential PET-MAD, which also gave the vibrations, and relaxed with its cell in r²SCAN (our DFT code). The gap with vibrations is from one snapshot, so its difference from the gap at rest is noisy. A gap is at Γ. It passes over one filled level for every 20 anions, and up to as many empty ones that are spread over fewer than ten atoms. The optical permittivity is from r²SCAN in VASP.", "check_against_measurements": {"summary": "Barriers for holes were compared with 18 photoemission values from three groups, mostly of simple oxides on GaN. A change of insulator within one group's values was 0.63 eV off, against 1.03 eV for predicting no change, but among the metal oxides alone it was hardly better than predicting no change. Barriers for electrons failed the same check (1.6 eV off, no better than no change), and oxynitrides, the interface's own dipole and the other properties are unchecked.", "properties": {"barrier for holes": {"bar": "missed, with an error in a change of 0.63 eV, where 0.5 was allowed and predicting no change gives 1.03", "least_change_taken_as_resolved": "0.65 eV"}}, "failed": {"barrier for electrons": "an error in a change of 1.63 eV, against a bar of 0.50 and 1.60 for predicting no change"}}, "known_limit": "Against 12 measured cases on GaN and SiC, ten of this method's conduction edges were within about 0.8 eV, as often high as low. MgO's was about 3 eV too low, and that of an oxide of Al and Ti 1.5 eV too high. So a change in the barrier for electrons between insulators was no better than predicting none.", "caveats": ["By our own rule, a cell is partly crystallised if its cations' strongest Bragg peak is over half a perfect crystal's. Glassy ones have 0.15 to 0.4 of it, and some lie between.", "The hybrid's gaps of these glasses can miss those of real films by about 2 eV either way. Silica's is 9.9 eV against a measured 8.9 (Afanas'ev and Stesmans, 2000), and MgO's barriers on GaN are 2.3 eV for holes and 0.1 for electrons, against a measured 1.2 and 2.8 (Supardan and colleagues, 2019)."], "quench_ps": 14.7, "partly_crystallised": false, "density_g_cm3": 3.873, "optical_permittivity_zz": 3.475, "gap_ev": {"r2scan": 3.534, "hse06": 4.502, "dielectric_dependent_pbe0": 5.557, "dielectric_dependent_pbe0_with_vibrations": 5.276}, "cations": {"Ca": {"anions_around": 4.958, "median_bond_angstrom": 2.338}, "Y": {"anions_around": 5.792, "median_bond_angstrom": 2.27}}, "largest_force_left_ev_angstrom": 0.036, "structure_from_learned_potential": {"lattice_angstrom": [[12.033, 0.0, 0.0], [0.0, 12.033, 0.0], [0.0, 0.0, 12.033]], "sites_fractional": [["Y", 0.4496, 0.7936, 0.6767], ["Ca", 0.4495, 0.0482, 0.2608], ["Y", 0.4115, 0.3854, 0.2272], ["O", 0.91, 0.6081, 0.8609], ["Ca", 0.8602, 0.7938, 0.8471], ["O", 0.506, 0.6693, 0.5577], ["Ca", 0.3917, 0.5435, 0.4798], ["Y", 0.9186, 0.55, 0.246], ["O", 0.3576, 0.8573, 0.5252], ["O", 0.7601, 0.5391, 0.34], ["O", 0.377, 0.4963, 0.8518], ["Y", 0.9186, 0.0902, 0.8356], ["O", 0.1312, 0.5318, 0.8821], ["O", 0.7563, 0.8552, 0.9965], ["O", 0.9569, 0.6914, 0.3562], ["O", 0.4694, 0.9714, 0.7144], ["Y", 0.4149, 0.3465, 0.7442], ["Y", 0.3866, 0.7101, 0.1248], ["Ca", 0.2257, 0.9117, 0.14], ["Y", 0.4629, 0.8028, 0.388], ["Ca", 0.7223, 0.7858, 0.1702], ["Ca", 0.9385, 0.2336, 0.5064], ["O", 0.0034, 0.4198, 0.3699], ["O", 0.2996, 0.4315, 0.6157], ["Y", 0.8748, 0.2734, 0.0275], ["O", 0.4077, 0.7915, 0.9612], ["O", 0.1423, 0.2547, 0.525], ["Ca", 0.7784, 0.708, 0.451], ["Ca", 0.1316, 0.153, 0.9995], ["O", 0.0622, 0.9592, 0.2015], ["O", 0.5742, 0.4398, 0.1574], ["O", 0.7754, 0.1863, 0.1608], ["O", 0.9132, 0.0627, 0.0228], ["O", 0.3772, 0.8658, 0.2387], ["O", 0.8126, 0.3917, 0.8988], ["Y", 0.9738, 0.8677, 0.3436], ["O", 0.7657, 0.2979, 0.4552], ["Ca", 0.9547, 0.6311, 0.676], ["O", 0.3203, 0.1143, 0.3964], ["Ca", 0.7123, 0.3415, 0.2524], ["Y", 0.407, 0.0423, 0.5589], ["O", 0.8382, 0.9493, 0.7549], ["O", 0.2278, 0.0496, 0.6199], ["Y", 0.7959, 0.5479, 0.9865], ["O", 0.838, 0.4273, 0.1266], ["Y", 0.3986, 0.2029, 0.0211], ["Ca", 0.3336, 0.2873, 0.4708], ["O", 0.7917, 0.6068, 0.6023], ["O", 0.2739, 0.2671, 0.8565], ["O", 0.9975, 0.4548, 0.6262], ["O", 0.6407, 0.5923, 0.9021], ["Ca", 0.3936, 0.962, 0.8938], ["Y", 0.1548, 0.0787, 0.4527], ["O", 0.1978, 0.7228, 0.1263], ["O", 0.5661, 0.9843, 0.9425], ["O", 0.837, 0.9306, 0.2295], ["O", 0.0979, 0.9069, 0.4647], ["O", 0.0239, 0.2348, 0.1404], ["O", 0.3623, 0.5194, 0.0878], ["O", 0.6177, 0.9778, 0.1961], ["Y", 0.5165, 0.4935, 0.9894], ["Ca", 0.9785, 0.423, 0.8142], ["Y", 0.5886, 0.7813, 0.9452], ["O", 0.261, 0.3044, 0.1037], ["Ca", 0.5896, 0.5827, 0.2786], ["Ca", 0.6516, 0.9845, 0.7754], ["Ca", 0.2532, 0.5746, 0.7416], ["O", 0.2767, 0.7572, 0.7242], ["O", 0.5739, 0.6817, 0.108], ["O", 0.5088, 0.3171, 0.9194], ["O", 0.8325, 0.8895, 0.4638], ["O", 0.0331, 0.8076, 0.9365], ["O", 0.6424, 0.7783, 0.3432], ["Ca", 0.9436, 0.9489, 0.6014], ["Y", 0.0653, 0.6484, 0.014], ["Ca", 0.1414, 0.8693, 0.8074], ["Y", 0.1902, 0.7869, 0.5578], ["O", 0.8929, 0.67, 0.1025], ["O", 0.0108, 0.257, 0.8904], ["O", 0.7474, 0.1468, 0.8865], ["Y", 0.7076, 0.0384, 0.0502], ["O", 0.1086, 0.0476, 0.8422], ["O", 0.0896, 0.5119, 0.1528], ["O", 0.467, 0.219, 0.1809], ["O", 0.4027, 0.6384, 0.3097], ["O", 0.253, 0.4187, 0.3443], ["Ca", 0.6361, 0.5943, 0.7003], ["Ca", 0.9407, 0.8853, 0.0716], ["Ca", 0.6721, 0.3043, 0.8266], ["Y", 0.1493, 0.1752, 0.72], ["O", 0.5858, 0.4046, 0.6898], ["O", 0.4889, 0.3977, 0.3959], ["O", 0.1996, 0.6189, 0.4902], ["O", 0.0385, 0.7956, 0.6703], ["O", 0.3, 0.0518, 0.0311], ["O", 0.9767, 0.136, 0.6612], ["Ca", 0.8426, 0.4624, 0.4919], ["Ca", 0.5955, 0.315, 0.526], ["O", 0.4482, 0.2193, 0.6044], ["O", 0.6134, 0.7859, 0.7668], ["Ca", 0.203, 0.6127, 0.2878], ["Y", 0.1321, 0.4415, 0.507], ["Y", 0.2499, 0.4289, 0.9678], ["Y", 0.9337, 0.0984, 0.2162], ["Y", 0.1197, 0.3554, 0.2297], ["Y", 0.6962, 0.9593, 0.3579], ["O", 0.5327, 0.9849, 0.4299], ["O", 0.9791, 0.0996, 0.3906]]}, "structure_after_r2scan": {"lattice_angstrom": [[12.108, -0.161, -0.016], [-0.161, 12.16, -0.189], [-0.016, -0.189, 11.817]], "sites_fractional": [["Y", 0.4499, 0.7943, 0.6752], ["Ca", 0.451, 0.0519, 0.2603], ["Y", 0.4096, 0.3843, 0.2257], ["O", 0.9175, 0.604, 0.8617], ["Ca", 0.8654, 0.7899, 0.839], ["O", 0.5065, 0.6676, 0.5574], ["Ca", 0.388, 0.5447, 0.478], ["Y", 0.9196, 0.5513, 0.2468], ["O", 0.357, 0.8556, 0.5242], ["O", 0.7591, 0.5408, 0.3395], ["O", 0.3782, 0.4979, 0.8555], ["Y", 0.9143, 0.0935, 0.8339], ["O", 0.1347, 0.531, 0.8781], ["O", 0.7639, 0.8454, 0.9977], ["O", 0.9447, 0.7017, 0.3528], ["O", 0.472, 0.9718, 0.717], ["Y", 0.4145, 0.3502, 0.7434], ["Y", 0.3878, 0.7094, 0.1219], ["Ca", 0.2246, 0.9103, 0.1424], ["Y", 0.463, 0.8072, 0.3844], ["Ca", 0.7387, 0.7692, 0.1709], ["Ca", 0.9381, 0.2358, 0.511], ["O", 0.0046, 0.4292, 0.3678], ["O", 0.3, 0.4348, 0.6157], ["Y", 0.8723, 0.2734, 0.0273], ["O", 0.4156, 0.7789, 0.9552], ["O", 0.1417, 0.2554, 0.5211], ["Ca", 0.7775, 0.7125, 0.4559], ["Ca", 0.1217, 0.1472, 0.007], ["O", 0.0636, 0.968, 0.2019], ["O", 0.5723, 0.4391, 0.1578], ["O", 0.7764, 0.1885, 0.1624], ["O", 0.9154, 0.064, 0.0229], ["O", 0.3812, 0.867, 0.2329], ["O", 0.8132, 0.387, 0.8938], ["Y", 0.9696, 0.8758, 0.3428], ["O", 0.7652, 0.3002, 0.4556], ["Ca", 0.9639, 0.626, 0.6757], ["O", 0.3199, 0.1105, 0.3976], ["Ca", 0.7107, 0.3453, 0.2502], ["Y", 0.4048, 0.0428, 0.5622], ["O", 0.839, 0.9465, 0.7564], ["O", 0.2264, 0.0528, 0.6211], ["Y", 0.7981, 0.5435, 0.9819], ["O", 0.8367, 0.4276, 0.1255], ["Y", 0.3862, 0.2044, 0.0139], ["Ca", 0.3323, 0.286, 0.4701], ["O", 0.798, 0.611, 0.6066], ["O", 0.2731, 0.2694, 0.853], ["O", 0.9933, 0.447, 0.623], ["O", 0.6456, 0.5895, 0.8989], ["Ca", 0.4041, 0.9496, 0.9004], ["Y", 0.1533, 0.0789, 0.4516], ["O", 0.201, 0.7227, 0.1269], ["O", 0.5766, 0.9673, 0.9445], ["O", 0.8337, 0.9328, 0.2244], ["O", 0.0987, 0.9064, 0.4641], ["O", 0.0191, 0.2366, 0.1458], ["O", 0.3613, 0.5169, 0.0924], ["O", 0.6161, 0.9931, 0.2015], ["Y", 0.5167, 0.4966, 0.991], ["Ca", 0.9797, 0.4188, 0.8128], ["Y", 0.596, 0.7744, 0.9446], ["O", 0.2543, 0.3034, 0.1012], ["Ca", 0.5871, 0.5836, 0.2821], ["Ca", 0.6543, 0.9767, 0.7741], ["Ca", 0.2616, 0.5809, 0.7469], ["O", 0.2762, 0.7635, 0.7258], ["O", 0.5749, 0.6762, 0.1083], ["O", 0.5038, 0.3181, 0.9193], ["O", 0.8312, 0.8937, 0.4653], ["O", 0.0386, 0.8063, 0.9386], ["O", 0.6431, 0.7801, 0.3413], ["Ca", 0.9468, 0.9495, 0.6032], ["Y", 0.0638, 0.6479, 0.0108], ["Ca", 0.1429, 0.8762, 0.8109], ["Y", 0.188, 0.7888, 0.5584], ["O", 0.895, 0.6654, 0.1022], ["O", 0.0141, 0.2592, 0.894], ["O", 0.7462, 0.1475, 0.8903], ["Y", 0.7116, 0.0322, 0.0549], ["O", 0.098, 0.0493, 0.8409], ["O", 0.0903, 0.5128, 0.1482], ["O", 0.4555, 0.2187, 0.1779], ["O", 0.401, 0.6421, 0.3096], ["O", 0.2531, 0.4201, 0.3457], ["Ca", 0.6368, 0.5942, 0.6977], ["Ca", 0.9441, 0.8912, 0.0675], ["Ca", 0.6671, 0.2995, 0.8273], ["Y", 0.1476, 0.1763, 0.7254], ["O", 0.5862, 0.405, 0.6917], ["O", 0.4863, 0.4002, 0.3974], ["O", 0.1947, 0.6193, 0.4935], ["O", 0.0366, 0.7971, 0.673], ["O", 0.2967, 0.0461, 0.0222], ["O", 0.9746, 0.1384, 0.6615], ["Ca", 0.8425, 0.4643, 0.4916], ["Ca", 0.5938, 0.3167, 0.5241], ["O", 0.446, 0.2211, 0.6032], ["O", 0.6147, 0.7834, 0.7625], ["Ca", 0.2073, 0.6112, 0.2854], ["Y", 0.1339, 0.4403, 0.5088], ["Y", 0.2467, 0.4294, 0.9678], ["Y", 0.9289, 0.1027, 0.22], ["Y", 0.1175, 0.3607, 0.2281], ["Y", 0.6946, 0.9585, 0.359], ["O", 0.5327, 0.9853, 0.4341], ["O", 0.9749, 0.095, 0.3964]]}, "run_times": ["r²SCAN and HSE06 on the channel's crystal in our DFT code (4 atoms): 11 s on 16 vCPUs (Intel Xeon).", "melt, quench and vibrations of the glass with PET-MAD, 6 runs (108 atoms): 1,524 to 2,472 s each on 4 vCPUs (AMD EPYC).", "r²SCAN relaxation of the glass in our DFT code, 6 runs (108 atoms): 68 to 1,044 s each on 16 vCPUs (AMD EPYC, Intel Xeon).", "levels of the glass in our DFT code, once with HSE06 and twice with dielectric-dependent PBE0, 6 runs (108 atoms): 237 to 652 s each on 16 vCPUs (AMD EPYC, Intel Xeon).", "melt and quench of the insulator on the channel with PET-MAD, 10 runs (285 atoms): 1,079 to 2,873 s each on 16 vCPUs (AMD EPYC, Intel Xeon).", "r²SCAN relaxation of the stack in our DFT code, 10 runs (375 atoms): 447 to 1,017 s each on 16 vCPUs (AMD EPYC, Intel Xeon)."]}